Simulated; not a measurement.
{"formula": "BaAu2O2", "space_group": "I4_1/amd", "property": "refractive index and optical absorption", "method": {"name": "r²SCAN by independent particles, moved to HSE06's gap, without excitons, local fields, phonons or spin–orbit coupling", "program": "dft", "known_error": "In our tests on 54 crystals with direct gaps over 1.2 eV, it missed the refractive index measured below the gap by 3% on average, while Abbe numbers were about a quarter too high, and absorption near the edge was often only half the measured."}, "notes": ["If p, d or f levels of Au form a band edge, spin–orbit coupling mixes them, which can shrink the spread between polarisations.", "The onsets share the error of HSE06's gap. In our tests on 150 semiconductors to which it gave 1 to 4 eV, HSE06 missed the measured gap by 0.3 eV on average, and was up to about 1 eV too narrow in ionic ones.", "The remaining notes are on the crystal's structure and ground state.", "In our tests on compounds of Rh, Ir, Pd, Pt or Au with oxygen or a halogen, the gap in r²SCAN was typically 30 to 50% narrower than HSE06's, which may itself be too wide.", "With spin–orbit coupling a gap in r²SCAN is usually too narrow, so it needn't be nearer the real one than the gap without."], "caution": "Some of these results are doubtful; see the notes after them.", "values": {"refractive_index_at_long_wavelengths": 2.41, "electronic_permittivity": 5.81, "refractive_index_at_589_nm": 2.57, "refractive_index_at_589_nm_by_polarisation": {"across c": 2.58, "along c": 2.56}, "birefringence_at_long_wavelengths": 0.001, "birefringence_at_589_nm": 0.022, "abbe_number": null, "onset_of_direct_absorption_at_1_per_μm_eV": 2.7, "onset_above_band_gap_eV": 0.07, "onset_of_direct_absorption_at_10_per_μm_eV": 3.27, "direct_absorption_at_589_nm_per_μm": 0, "efficiency_of_an_ideal_solar_cell_0.5_μm_thick_by_direct_absorption_percent": 8.5}, "structure": {"origin_choice": 2, "cell": {"a": 6.006, "c": 10.615}, "sites": [["Ba", "4a", 0, 0.75, 0.125], ["Au", "8d", 0, 0, 0.5], ["O", "8e", 0, 0.25, 0.121]], "relaxed_in": "r²SCAN", "starting_structure": "a calculated one from the Open Quantum Materials Database"}, "ground_state": {"method": "r²SCAN", "program": "dft", "energy_above_hull_meV_per_atom": 77, "magnetic_order": "none"}, "notes_on_the_results": {"notes": ["Every transition is moved up by 0.65 eV, which makes the least direct gap 2.62 eV, as in HSE06. That is also its band gap.", "The transition across r²SCAN's least direct gap, at Γ, is allowed: its Kane energy 2|p|²/m is 1.56 eV, as a mean over polarisations (2.3 across c and 0.00 along c). That is summed over the 2 transitions within about 0.03 eV of the lowest.", "Some polarisation reaches 1 per μm at 2.66 eV, and at 2.97 eV all of them do, a spread of 0.30 eV. By axis, it is first reached at 2.66 eV across c and 2.97 eV along c.", "Up to 10 eV, the mean ε₂, smoothed by 0.1 eV, has peaks of 6.9 at 6.4 eV and 3.7 at 9.5 eV.", "The mean index rises by 0.1706 from 656 to 486 nm, for an Abbe number of 9.2, which doesn't count, since the crystal absorbs at or near those wavelengths.", "Sunlight (AM1.5G) offers 4.8 mA/cm² above the band gap of 2.62 eV, of which a film 500 nm thick on a mirror, with no reflection at its front, absorbs 4.0. With only the radiative loss of a perfect absorber with that gap, a film's efficiency would be 8.5%.", "Spin–orbit coupling, which is left out, narrows the least direct gap by 0.54 eV, and may move the onsets by as much. The absorption at 589 nm could then be much stronger. A solar cell's efficiency could be far from this one.", "The remaining notes are on the crystal's structure and ground state.", "The crystal's relaxation began in space group C2/c with 10 atoms in the primitive cell, and ended within 0.03 Å of the higher symmetry of space group I4_1/amd."]}, "run_times": {"this_property": ["HSE06 single point with band energies (10 atoms, 60 k-points, bands at 2 k-points): 24 s on 16 vCPUs (AMD EPYC).", "r²SCAN single point with independent-particle optics, 2 runs (10 atoms, 100 k-points): 16 s (1 k-point for the optics, 27 empty bands) and 8.0 min (48 empty bands, k·p interpolation between the k-points) on 4 vCPUs (AMD EPYC).", "Together these used 39 vCPU-minutes."]}}